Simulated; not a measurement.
{"formula": "Co7Ga3", "space_group": "C2/m", "property": "electric field gradients and quadrupole couplings", "method": {"name": "r²SCAN", "program": "dft", "known_error": "In our tests on 74 crystals, none a known magnet or with a U, 83 quadrupole couplings lay typically 10% from the measured ones, but small ones can be far off, and in four salts with nearly degenerate d orbitals Fe's Mössbauer splittings were mostly 1.6 to 3 times too large."}, "notes": ["The gradients are for atoms at rest. Vzz is the tensor's principal value of largest size. A coupling is the size of eQVzz/h, for the isotope's tabulated quadrupole moment Q (Stone, IAEA, INDC(NDS)-0833, 2021). A site's number counts its element's sites in the structure's order.", "The gradients are those of the magnetic state, whose order, uneven filling of the orbitals or slight distortion can give a site a gradient or an asymmetry that the structure's symmetry forbids. Where it makes a site's atoms differ, the largest is given. An NQR line leaves out the hyperfine field of that order, which would split it.", "The remaining notes are on the crystal's structure and ground state.", "r²SCAN puts the magnetic metals Cr, Fe and Co too low in energy beside many of their compounds, so one that has been made can seem unstable, most of all where that element is among its competing phases.", "r²SCAN can give a metal moments that are too large, or that the real one lacks, and can choose the wrong order."], "caution": "Some of these results are doubtful; see the notes after them.", "values": {"sites": {"Co1": {"Vzz_1e21_V_per_m2": -2.22, "asymmetry": 0.0, "isotope": "59Co", "quadrupole_coupling_size_MHz": 22.5, "highest_NQR_line_MHz": 4.82}, "Co2": {"Vzz_1e21_V_per_m2": -1.12, "asymmetry": 0.96, "isotope": "59Co", "quadrupole_coupling_size_MHz": 11.4, "highest_NQR_line_MHz": 2.2}, "Co3": {"Vzz_1e21_V_per_m2": -1.97, "asymmetry": 0.59, "isotope": "59Co", "quadrupole_coupling_size_MHz": 20.0, "highest_NQR_line_MHz": 4.14}, "Co4": {"Vzz_1e21_V_per_m2": 1.08, "asymmetry": 0.87, "isotope": "59Co", "quadrupole_coupling_size_MHz": 11.0, "highest_NQR_line_MHz": 2.16}, "Ga1": {"Vzz_1e21_V_per_m2": 2.17, "asymmetry": 0.24, "Vzz_axis": "at 55° to its shortest bond (to Co)", "isotope": "69Ga", "quadrupole_coupling_size_MHz": 8.98, "highest_NQR_line_MHz": 4.53}, "Ga2": {"Vzz_1e21_V_per_m2": 0.41, "asymmetry": 0.11, "Vzz_axis": "at 56° to its shortest bond (to Co)", "isotope": "69Ga", "quadrupole_coupling_size_MHz": 1.69, "highest_NQR_line_MHz": 0.847}}}, "structure": {"cell": {"a": 12.112, "b": 4.021, "c": 4.935, "beta": 105.97}, "sites": [["Co", "2a", 0, 0, 0], ["Co", "4i", 0.2001, 0, 0.8031], ["Co", "4i", 0.4024, 0, 0.6057], ["Co", "4i", 0.4003, 0, 0.1009], ["Ga", "2c", 0, 0, 0.5], ["Ga", "4i", 0.2014, 0, 0.2941]], "relaxed_in": "r²SCAN", "starting_structure": "a calculated one from the Alexandria database"}, "ground_state": {"method": "r²SCAN", "program": "dft", "energy_above_hull_meV_per_atom": 4, "magnetic_order": "ferromagnetic"}, "notes_on_the_results": {"notes": ["By Löwdin's projections, Ga1's p orbital along the axis of Vzz holds 0.82 electrons, and the two across it 0.99 each on average; Ga2's p orbital along the axis of Vzz holds 0.91 electrons, and the two across it 0.91 each on average. These counts move charge from anions to cations, so they compare only between sites with like neighbours, and to about 0.03 electron. In our tests an imbalance of under 0.2 electron followed the gradient poorly.", "At Co1, Co2, Co3 and Co4, a coarser mesh of k-points may change the gradient by up to a quarter, or by 0.04 × 10²¹ V/m² where it is small.", "Where the asymmetry is near 1, Vzz's sign and axis say little."]}, "run_times": {"this_property": ["r²SCAN single point with electric field gradients, 2 runs (10 atoms, spin-polarised): 2.4 min (1,760 k-points) and 4.1 min (3,600 k-points) on 16 vCPUs (AMD EPYC).", "r²SCAN single point (10 atoms, 800 k-points, spin-polarised): 76 s on 16 vCPUs (AMD EPYC).", "Together these used 2.1 vCPU-hours."]}}